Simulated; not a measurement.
{"series": "β-Hydride elimination from vinyl in M(vinyl)(OMe)3, in the gas", "what_changes": "the central atom, M", "about": "These values are gathered from the members' own records, and the series may have further members that aren't given here. A pair of members is compared in the methods that have both. The methods disagree on it if two put it in opposite orders, each by more than any stated margin, and it's otherwise too close to tell if one is within that margin. Signs are counted likewise. A percentage is null where the mean size is within the margin. Agreement between methods doesn't show that they're right.", "quantities": [{"quantity": "the reaction's enthalpy at 298 K, in kJ/mol", "methods_and_checks": ["Single points, in Gaussian bases, on PBE0-D3(BJ) structures, with shared vibrational and spin–orbit terms. CCSD(T) is in a triple-zeta basis, with MP2's correction to quadruple zeta. A member may never have been made. The check that follows covers only the members that are marked as within it. On 16 measured enthalpies of reductive elimination (of H2, CH4, SiH4 or a halogen, mostly from groups 13 and 14), ωB97M-V is off by a mean of 11 kJ/mol (3.7%), and passes the marks that were set beforehand."], "members": [{"member": "Ti(vinyl)(OMe)3", "ωB97M-V": 172.6, "PBE0-D3(BJ)": 196.6, "r²SCAN-D4": 192.0, "ωB97M(2)": 172.0, "CCSD(T)": 173.3}, {"member": "Zr(vinyl)(OMe)3", "ωB97M-V": 174.0, "PBE0-D3(BJ)": 195.8, "r²SCAN-D4": 189.2, "ωB97M(2)": 171.8, "CCSD(T)": 171.8}, {"member": "Hf(vinyl)(OMe)3", "ωB97M-V": 175.3, "PBE0-D3(BJ)": 196.0, "r²SCAN-D4": 189.6, "ωB97M(2)": 173.7, "CCSD(T)": 172.6}, {"member": "Si(vinyl)(OMe)3", "ωB97M-V": 188.7, "PBE0-D3(BJ)": 207.3, "r²SCAN-D4": 199.2, "ωB97M(2)": 182.9, "CCSD(T)": 181.2}], "agreement": {"margin": 4.0, "all methods": {"on_each_member's_sign": {"agree": 4, "disagree": 0}, "on_each_pair's_order": {"agree": 3, "disagree": 0, "too_close_to_tell": 3}}, "PBE0-D3(BJ) against ωB97M-V": {"on_each_member's_sign": {"agree": 4, "disagree": 0}, "on_each_pair's_order": {"agree": 3, "disagree": 0, "too_close_to_tell": 3}, "mean_difference": 21.3, "mean_absolute_difference_as_percent_of_the_mean_size": 12.0, "mean_absolute_difference_in_changes_between_members_as_percent_of_their_mean_size": 34.9}, "r²SCAN-D4 against ωB97M-V": {"on_each_member's_sign": {"agree": 4, "disagree": 0}, "on_each_pair's_order": {"agree": 3, "disagree": 0, "too_close_to_tell": 3}, "mean_difference": 14.8, "mean_absolute_difference_as_percent_of_the_mean_size": 8.4, "mean_absolute_difference_in_changes_between_members_as_percent_of_their_mean_size": 55.6}, "ωB97M(2) against ωB97M-V": {"on_each_member's_sign": {"agree": 4, "disagree": 0}, "on_each_pair's_order": {"agree": 3, "disagree": 0, "too_close_to_tell": 3}, "mean_difference": -2.55, "mean_absolute_difference_as_percent_of_the_mean_size": 1.4, "mean_absolute_difference_in_changes_between_members_as_percent_of_their_mean_size": 32.7}, "CCSD(T) against ωB97M-V": {"on_each_member's_sign": {"agree": 4, "disagree": 0}, "on_each_pair's_order": {"agree": 3, "disagree": 0, "too_close_to_tell": 3}, "mean_difference": -2.92, "mean_absolute_difference_as_percent_of_the_mean_size": 1.8, "mean_absolute_difference_in_changes_between_members_as_percent_of_their_mean_size": 50.6}}}, {"quantity": "the saddle point's enthalpy over the separate reactants at 298 K, in kJ/mol", "methods_and_checks": ["Single points, in Gaussian bases, on PBE0-D3(BJ) structures, with shared vibrational and spin–orbit terms. CCSD(T) is in a triple-zeta basis, with MP2's correction to quadruple zeta. A member may never have been made. The check that follows covers only the members that are marked as within it. A check on 9 measured activation energies (of β-hydride elimination from alkyls of B, Al and Ga, and of the decay of SiH4, Si2H6 and GeH4) missed its marks, as only 5 gave a saddle in PBE0. With ωB97M-V added for such saddles, 9 of the same cases give one, and ωB97M-V is off by a mean of 10 kJ/mol (6.3%), and most on Si2H6, whose saddle lies under its products. Its changes between like molecules are 83% off, and too few are clear for a verdict."], "members": [{"member": "Ti(vinyl)(OMe)3", "ωB97M-V": 201.3, "PBE0-D3(BJ)": 212.6, "r²SCAN-D4": 203.6, "ωB97M(2)": 200.3, "CCSD(T)": 200.6}, {"member": "Zr(vinyl)(OMe)3", "ωB97M-V": 189.8, "PBE0-D3(BJ)": 198.6, "r²SCAN-D4": 188.6, "ωB97M(2)": 190.8, "CCSD(T)": 192.0}, {"member": "Hf(vinyl)(OMe)3", "ωB97M-V": 201.3, "PBE0-D3(BJ)": 208.8, "r²SCAN-D4": 199.3, "ωB97M(2)": 201.3, "CCSD(T)": 203.9}, {"member": "Si(vinyl)(OMe)3", "ωB97M-V": 374.3, "PBE0-D3(BJ)": 373.0, "r²SCAN-D4": 363.1, "ωB97M(2)": 379.4, "CCSD(T)": 381.8}], "agreement": {"margin": 4.0, "all methods": {"on_each_member's_sign": {"agree": 4, "disagree": 0}, "on_each_pair's_order": {"agree": 5, "disagree": 0, "too_close_to_tell": 1}}, "PBE0-D3(BJ) against ωB97M-V": {"on_each_member's_sign": {"agree": 4, "disagree": 0}, "on_each_pair's_order": {"agree": 5, "disagree": 0, "too_close_to_tell": 1}, "mean_difference": 6.57, "mean_absolute_difference_as_percent_of_the_mean_size": 3.0, "mean_absolute_difference_in_changes_between_members_as_percent_of_their_mean_size": 7.1}, "r²SCAN-D4 against ωB97M-V": {"on_each_member's_sign": {"agree": 4, "disagree": 0}, "on_each_pair's_order": {"agree": 5, "disagree": 0, "too_close_to_tell": 1}, "mean_difference": -3.03, "mean_absolute_difference_as_percent_of_the_mean_size": 1.7, "mean_absolute_difference_in_changes_between_members_as_percent_of_their_mean_size": 7.5}, "ωB97M(2) against ωB97M-V": {"on_each_member's_sign": {"agree": 4, "disagree": 0}, "on_each_pair's_order": {"agree": 5, "disagree": 0, "too_close_to_tell": 1}, "mean_difference": 1.27, "mean_absolute_difference_as_percent_of_the_mean_size": 0.7, "mean_absolute_difference_in_changes_between_members_as_percent_of_their_mean_size": 3.5}, "CCSD(T) against ωB97M-V": {"on_each_member's_sign": {"agree": 4, "disagree": 0}, "on_each_pair's_order": {"agree": 5, "disagree": 0, "too_close_to_tell": 1}, "mean_difference": 2.9, "mean_absolute_difference_as_percent_of_the_mean_size": 1.3, "mean_absolute_difference_in_changes_between_members_as_percent_of_their_mean_size": 4.5}}}]}